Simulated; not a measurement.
{"formula": "C8H12Cl6N4O2Re", "space_group": "P2_1/c", "property": "magnetic ground state among collinear orders", "method": {"name": "r²SCAN+rVV10", "program": "dft", "known_error": "On insulators without a U in our tests, it told rightly whether a magnet has a net moment or is an antiferromagnet in 124 of 135, missed measured ordered moments by 0.4 μB on average, and gave an order to 9 of 22 that really have none. Its competing phases and elements may have used any of our builds. Put on one zero, their energies agreed within 0.13 meV per atom in nine of ten, but about one magnetic run in fifty ended in another state."}, "notes": ["The moments are spins alone, and a site's is that within a sphere whose radius is about 0.4 of its atom's shortest bond.", "A label such as Cl1 counts that element's sites, in the structure's order.", "The values with spin–orbit coupling rest on a further run, with no atom moved and the spins started along c. All the others leave it out.", "Without a U, the gap in r²SCAN+rVV10 of a compound with moments on an open d shell can be several times too narrow.", "The magnetic orders were compared without spin–orbit coupling, which is strong on Re, and can change which is lowest."], "caution": "Some of these results are doubtful; see the notes after them.", "values": {"magnetic_order": "ferromagnetic", "kind_of_order_is_decided_in_this_method": false, "net_moment_μB_per_formula_unit": 3.0, "magnetisation_T": 0.086, "site_moments_μB": {"Re": 1.81, "Cl1": 0.06, "Cl2": 0.05, "Cl3": 0.04}, "with_spin_orbit": {"sizes_of_spin_moments_μB": {"Re": 1.77}, "net_spin_moment_μB_per_formula_unit": 2.94}, "without_it_on_the_same_k_points": {"sizes_of_spin_moments_μB": {"Re": 1.81}, "net_spin_moment_μB_per_formula_unit": 3.0}, "list_of_orders": [{"order": "spins opposed in half of the Re–Re pairs at 7.74 Å and none at 7.89 Å", "energy_meV_per_magnetic_atom": -0.1}, {"order": "parallel spins", "energy_meV_per_magnetic_atom": 0}, {"order": "spins opposed in all of the Re–Re pairs at 7.74 Å and none at 7.89 Å", "energy_meV_per_magnetic_atom": 0.0}, {"order": "spins opposed in none of the Re–Re pairs at 7.74 Å and all at 7.89 Å", "energy_meV_per_magnetic_atom": 0.1}]}, "structure": {"cell": {"a": 7.89, "b": 12.021, "c": 9.75, "beta": 118.65}, "sites": [["Re", "2a", 0, 0, 0], ["C", "4e", 0.2174, 0.093, 0.6555], ["C", "4e", 0.2366, 0.5192, 0.1321], ["C", "4e", 0.3221, 0.167, 0.6172], ["C", "4e", 0.44, 0.0184, 0.5349], ["O", "4e", 0.4242, 0.7135, 0.54], ["N", "4e", 0.3452, 0.556, 0.0702], ["N", "4e", 0.4333, 0.1281, 0.5593], ["H", "4e", 0.1272, 0.122, 0.704], ["H", "4e", 0.1625, 0.5819, 0.1638], ["H", "4e", 0.3198, 0.2564, 0.6306], ["H", "4e", 0.3082, 0.73, 0.5466], ["H", "4e", 0.4152, 0.6347, 0.5158], ["H", "4e", 0.5079, 0.1869, 0.5256], ["Cl", "4e", 0.0655, 0.1145, 0.2157], ["Cl", "4e", 0.1126, 0.659, 0.6628], ["Cl", "4e", 0.3147, 0.0373, 0.0382]], "relaxed_in": "r²SCAN+rVV10", "starting_structure": "a measured one from the Crystallography Open Database"}, "ground_state": {"method": "r²SCAN+rVV10", "program": "dft", "energy_above_hull_meV_per_atom": 196}, "notes_on_the_results": {"notes": ["By their coarse meshes of k-points, the list's energies can be several meV off.", "The magnetic order is undecided, since the lowest states are too close to rank with confidence. One of them has opposed spins and no net moment, and the values are for another. The spins lie 7.7 Å or more apart and hardly couple, so they would be paramagnetic at all but the lowest temperatures.", "No state is clearly lower than this one, of those found from seven collinear starts. The list's distances and energies, per Re, are from rougher runs with fewer k-points, on the structure relaxed from parallel spins. With the full k-points, and relaxed only where that promised a gain, the best other state lies 0.1 meV per Re lower. That is so slight that parallel spins are shown by convention. The gap depends on the order: in r²SCAN+rVV10 and on the same k-points, another state, with opposed spins and no net moment, has a gap that is 0.06 eV wider. The list leaves out further states, from +0.1 up."]}}